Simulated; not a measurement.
{"formula": "K2RuONCl5", "space_group": "Pnma", "property": "refractive index and optical absorption", "method": {"name": "r²SCAN by independent particles, moved to HSE06's gap, without excitons, local fields, phonons or spin–orbit coupling", "program": "dft", "known_error": "In our tests on 54 crystals with direct gaps over 1.2 eV, it missed the refractive index measured below the gap by 3% on average, while Abbe numbers were about a quarter too high, and absorption near the edge was often only half the measured."}, "notes": ["If this gap lies between the filled and the empty d levels of Ru, excitations within that shell can absorb light far below it.", "The onsets share the error of HSE06's gap. In our tests on 13 compounds of Ru, Rh or Os without moments, to which it gave under 2.3 eV, HSE06's gap was always wider than the measured one, by 0.35 eV on average.", "Coordinates of k are in the reciprocal axes of the conventional cell.", "The remaining notes are on the crystal's structure and ground state.", "The gap of a halide in r²SCAN is typically 25 to 35% too narrow, by our tests."], "structure": {"cell": {"a": 13.225, "b": 10.395, "c": 6.977}, "sites": [["K", "8d", 0.1458, 0.0013, 0.1446], ["Ru", "4c", 0.1071, 0.25, 0.674], ["O", "4c", 0.451, 0.25, 0.1091], ["N", "4c", 0.0089, 0.25, 0.5119], ["Cl", "4c", 0.0041, 0.25, 0.9554], ["Cl", "4c", 0.2227, 0.25, 0.4091], ["Cl", "4c", 0.2513, 0.25, 0.8777], ["Cl", "8d", 0.112, 0.0206, 0.6847]], "relaxed_in": "r²SCAN", "starting_structure": "a measured one from the Crystallography Open Database"}, "values": {"refractive_index_at_long_wavelengths": 1.87, "electronic_permittivity": 3.51, "refractive_index_at_589_nm": 1.94, "refractive_index_at_589_nm_by_polarisation": {"along a": 1.98, "along b": 1.83, "along c": 1.99}, "birefringence_at_long_wavelengths": 0.14, "birefringence_at_589_nm": 0.168, "abbe_number": 18, "onset_of_direct_absorption_at_1_per_μm_eV": 3.51, "onset_above_band_gap_eV": 0.15, "onset_of_direct_absorption_at_10_per_μm_eV": 4.33, "direct_absorption_at_589_nm_per_μm": 0, "efficiency_of_an_ideal_solar_cell_0.5_μm_thick_by_direct_absorption_percent": 0.8}, "measured": ["Measured: refractive index 1.745 (least principal value)."], "ground_state": {"method": "r²SCAN", "program": "dft", "energy_above_hull_meV_per_atom": 0, "magnetic_order": "none"}, "notes_on_the_results": {"notes": ["Every transition is moved up by 1.20 eV, which makes the least direct gap 3.36 eV, as in HSE06. That is also its band gap.", "The transition across r²SCAN's least direct gap, at a point near k = (0, 0, 0.07), is forbidden or nearly so: its Kane energy 2|p|²/m is under 0.01 eV. The first transition at that point whose mean Kane energy is 1 eV or more lies 1.35 eV higher.", "Some polarisation reaches 1 per μm at 3.48 eV, and at 3.61 eV all of them do, a spread of 0.13 eV. By axis, it is first reached at 3.61 eV along a, 3.48 eV along b and 3.53 eV along c. In between, the strongest absorption falls back to 1.3 per μm, at 3.60 eV.", "Up to 10 eV, the mean ε₂, smoothed by 0.1 eV, has peaks of 4.4 at 4.8 eV, 3.7 at 5.3 eV and 3.6 at 6.4 eV."]}, "run_times": {"this_property": ["HSE06 single point with band energies (40 atoms, 8 k-points, bands at 6 k-points): 65 s on 32 vCPUs (AMD EPYC).", "r²SCAN single point with independent-particle optics (40 atoms, 24 k-points, 355 bands, k·p interpolation between the k-points): 69 s on 16 vCPUs (AMD EPYC).", "r²SCAN single point with independent-particle optics (40 atoms, 24 k-points, 1 k-point for the optics, 88 empty bands): 40 s on 16 vCPUs (AMD EPYC).", "Together these used 64 vCPU-minutes."]}}